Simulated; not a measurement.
{"formula": "Sr2ScGaTe5", "space_group": "Cmc2_1", "property": "relaxed structure and formation energy", "method": {"name": "r²SCAN+rVV10", "program": "dft"}, "notes": ["A learned potential took the relaxation's first steps, and DFT finished it. No distortion of lower symmetry was looked for, except any that an order of spins or orbitals brings, so the crystal may be unstable against one.", "The values with spin–orbit coupling rest on a further run, with no atom moved. All the others leave it out.", "The hull is built from a list of measured and predicted phases of these elements, in the same method. Most of those were relaxed by a learned potential and then loosely by DFT, which in a few left the potential's cell as it was.", "In our tests the cohesive energies of 22 transition metals missed by 0.4 eV per atom on average, and a compound carries its elements' errors in proportion.", "A label such as Sr1 counts that element's sites, in the structure's order.", "Our list of phases has no other structure of this formula, so none was compared.", "Without spin–orbit coupling, a narrow gap in r²SCAN+rVV10 of a compound of Sb, Te, Hg or Tl can be too wide as well as too narrow.", "With spin–orbit coupling a gap in r²SCAN+rVV10 is usually too narrow, so it needn't be nearer the real one than the gap without."], "structure": {"cell": {"a": 4.292, "b": 19.579, "c": 13.624}, "sites": [["Sr", "4a", 0, 0.1202, 0], ["Sr", "4a", 0, 0.1281, 0.3635], ["Sc", "4a", 0, 0.207, 0.6594], ["Ga", "4a", 0, 0.4388, 0.2514], ["Te", "4a", 0, 0.0488, 0.6376], ["Te", "4a", 0, 0.2923, 0.0162], ["Te", "4a", 0, 0.3093, 0.313], ["Te", "4a", 0, 0.3523, 0.6796], ["Te", "4a", 0, 0.4983, 0.9162]], "relaxed_in": "r²SCAN+rVV10", "before_relaxation": {"source": "a calculated one from the Alexandria database", "space_group": "Cmc2_1", "cell": {"a": 4.331, "b": 19.904, "c": 13.68}, "sites": [["Sr", "4a", 0, 0.1209, 0], ["Sr", "4a", 0, 0.127, 0.3647], ["Sc", "4a", 0, 0.2077, 0.6589], ["Ga", "4a", 0, 0.4371, 0.2483], ["Te", "4a", 0, 0.0516, 0.6326], ["Te", "4a", 0, 0.2913, 0.0154], ["Te", "4a", 0, 0.3087, 0.3123], ["Te", "4a", 0, 0.3516, 0.68], ["Te", "4a", 0, 0.4996, 0.9145]]}}, "values": {"formation_energy_eV_per_atom": -1.408, "energy_above_hull_meV_per_atom": 16, "cohesive_energy_eV_per_atom": 4.04, "band_gap_eV": 0.96, "gap_is_direct": true, "least_direct_gap_eV": 0.96, "density_g_per_cm3": 5.38, "volume_Å3_per_atom": 31.81, "magnetic_order": "none", "formation_energy_with_spin_orbit_eV_per_atom": -1.399, "band_gap_with_spin_orbit_eV": 0.7, "least_direct_gap_with_spin_orbit_eV": 0.7, "dimensions_of_bonding": 3, "is_polar": true, "nearest_neighbours_Å": {"Ga–Te": 2.56, "Sc–Te": 2.86, "Sr–Te": 3.3}, "neighbours": {"Sr1 and Sr2": "8 Te at 3.30 to 4.04 Å [more Te from 4.63 Å]", "Sc": "6 Te at 2.86 to 3.11 Å [ScTe₆ octahedron, angles 87 to 95°]", "Ga": "4 Te (1 at 2.56, 2 at 2.66 and 1 at 2.67 Å) [GaTe₄ tetrahedron, angles 100 to 118°]", "Te1": "2 Ga at 2.66 Å (108° apart), 1 Sc at 3.11 Å and 2 Sr at 3.80 and 4.04 Å", "Te2": "2 Sc at 2.90 Å (95° apart) and 3 Sr (2 at 3.37 and 1 at 3.38 Å)", "Te3": "1 Ga at 2.67 Å, 2 Sc at 3.01 Å and 3 Sr at 3.61 Å", "Te4": "1 Sc at 2.86 Å and 4 Sr (2 at 3.30 and 2 at 3.32 Å)", "Te5": "1 Ga at 2.56 Å and 4 Sr (2 at 3.35 and 2 at 3.41 Å)"}, "shortest_distances_of_other_pairs_Å": {"Sc–Ga": 3.78}, "lowest_mixture_of_other_formulas": [{"formula": "SrGa2Te4", "space_group": "Cccm", "share_of_atoms": 0.389, "formation_energy_eV_per_atom": -0.876, "structure_is_from": "the Materials Project"}, {"formula": "SrSc2Te4", "space_group": "Pnma", "share_of_atoms": 0.389, "formation_energy_eV_per_atom": -1.62, "structure_is_from": "the Materials Project"}, {"formula": "SrTe", "space_group": "Fm-3m", "share_of_atoms": 0.222, "formation_energy_eV_per_atom": -2.04, "structure_is_from": "the Materials Project"}], "energy_above_that_mixture_meV_per_atom": 16}, "notes_on_the_results": {"notes": ["Through its 8 Te, Sr1 shares faces with 3 Sr, edges with 3 Sr, 3 Sc and 2 Ga, and corners with 4 Sr, 3 Sc and 2 Ga. Through its 8 Te, Sr2 shares faces with 3 Sr and 1 Sc, edges with 3 Sr and 2 Sc, and corners with 4 Sr, 2 Sc and 5 Ga. Through its 6 Te, Sc shares a face with 1 Sr, edges with 5 Sr, 2 Sc and 2 Ga, and corners with 5 Sr. Through its 4 Te, Ga shares edges with 2 Sr and 2 Sc, and corners with 7 Sr and 2 Ga (Ga–Te–Ga 108°).", "The formation energy is relative to fcc Sr (ferromagnetic in r²SCAN+rVV10, unlike the real metal; the moments lower that metal by about 8 meV per Sr atom), hcp Sc (ferromagnetic in r²SCAN+rVV10, unlike the real metal; the moments lower that metal by about 40 meV per Sc atom), α-Ga and trigonal Te.", "No moments survive from a start with parallel spins.", "The band gap is direct, at Γ."], "on_the_method": {"known_error": "On compounds with a large volume per atom in our tests, it missed measured formation enthalpies by 0.06 eV per atom and volumes by 1.7% on average. Its competing phases and elements may have used any of our builds. Put on one zero, their energies agreed within 0.13 meV per atom in nine of ten, but about one magnetic run in fifty ended in another state."}}, "run_times": {"relaxation_and_ground_state": ["The learned potential PET-MAD, first guess at the structure, which DFT may not use (18 atoms): 13 s on 4 vCPUs (AMD EPYC).", "r²SCAN+rVV10 single point, 2 runs (18 atoms): 29 s (24 k-points) and 41 s (20 k-points, spin-polarised) on 4 vCPUs (AMD EPYC).", "r²SCAN+rVV10 single point (18 atoms, 80 k-points): 15 s on 16 vCPUs (AMD EPYC).", "r²SCAN+rVV10 relaxation (18 atoms, 40 k-points, 6 steps): 27 s on 16 vCPUs (AMD EPYC).", "r²SCAN+rVV10 single point with band energies, 2 runs (18 atoms, 80 k-points): 19 s (bands at 4 k-points) and 45 s (bands at 69 k-points) on 16 vCPUs (AMD EPYC).", "r²SCAN+rVV10+SOC single point with band energies, 2 runs (18 atoms, 24 k-points): 43 s (bands at 9 k-points) and 44 s (with a search for the band edges over many further k-points) on 16 vCPUs (AMD EPYC).", "Together these used 57 vCPU-minutes."]}}